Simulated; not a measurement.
{"formula": "Sc4NiAg3", "space_group": "P4/mmm", "property": "orbital make-up of the electronic states", "method": {"name": "r²SCAN, with Löwdin's projections of the states", "program": "our DFT code", "known_error": "In our tests on 61 crystals, our DFT code and VASP agreed within 0.05 eV on a centre and 1 point on a share nine times in ten, but another choice of orbitals often changes a share by 10 to 60% of itself, and typically moves a centre by 0.1 eV, or by 0.3 for an early metal's d and 0.7 for a metal's p."}, "notes": ["Our DFT code projects the states on free atoms' orbitals, made orthogonal by Löwdin's method, and our own script averages over energy, so counts and shares are approximate.", "A shell's centre is the mean energy of the middle 80% of its filled states, over all its element's atoms, and its marks are the means around their 10% and 90% points. Its count includes its share of the bonds, so a formally empty shell has one too.", "Energies are from the Fermi level, and states are counted down to −12 eV, or −17 for Sc 3d. A shell may have gaps between its marks, so its centre is a mean and needn't be a level. Weight in a distant band can pull a mark far out, and the centre too.", "Densities of states are of both spins, and are converged to about 5%, except beside narrow peaks and in dips. Those at the Fermi level are averaged over about 0.1 eV, so beside a steep edge they take in its tail.", "The rest of the states lies in shells that aren't named, such as most elements' outer s, or in no orbital, as between the atoms. Most metals' empty p shells aren't projected on, so their neighbours' counts and shares take in part of that weight.", "The d shell of Sc is wide enough to take in part of the neighbours' states, so its weight in the filled states and at the Fermi level can be too high."], "structure": {"cell": {"a": 3.294, "c": 13.851}, "sites": [["Sc", "2g", 0, 0, 0.1085], ["Sc", "2g", 0, 0, 0.3699], ["Ni", "1c", 0.5, 0.5, 0], ["Ag", "1d", 0.5, 0.5, 0.5], ["Ag", "2h", 0.5, 0.5, 0.2404]], "relaxed_in": "r²SCAN", "starting_structure": "a calculated one from the Alexandria database"}, "values": {"filled_shells": {"Sc 3d": {"electrons_per_atom": 1.9, "centre_eV": -1.82, "lower_mark_eV": -5.1, "upper_mark_eV": -0.2}, "Ni 3d": {"electrons_per_atom": 8.9, "centre_eV": -2.02, "lower_mark_eV": -2.6, "upper_mark_eV": -1.2}, "Ag 4d": {"electrons_per_atom": 9.7, "centre_eV": -5.4, "lower_mark_eV": -5.9, "upper_mark_eV": -4.7}}, "states_at_the_fermi_level_per_eV_per_atom": 0.72, "mean_states_per_eV_per_atom_in_ranges_from_the_fermi_level": {"−1.5 to 0 eV": 0.58, "−0.3 to 0 eV": 0.74, "0 to 0.3 eV": 0.74, "0 to 1.5 eV": 1.06}, "shares_at_the_fermi_level_percent": {"Sc 3d": 60, "Ni 3d": 8, "Ag 4d": 4, "the rest": 28}, "states_at_the_fermi_level_per_eV_per_atom_of_its_element": {"Sc 3d": 0.85, "Ni 3d": 0.49, "Ag 4d": 0.07}}, "ground_state": {"method": "r²SCAN", "program": "our DFT code", "energy_above_hull_meV_per_atom": 11, "magnetic_order": "none"}, "notes_on_the_results": {"notes": ["Within 1.5 eV of the Fermi level the density of states, per eV and atom and averaged over about 0.1 eV, is highest (1.46) at +0.65 eV. It stays above half of that from +0.12 to +1.08 eV. Within 1.5 eV of the Fermi level it is lowest (0.32) at −1.20 eV."]}, "run_times": {"this_property": ["Our DFT code, r²SCAN single point with density of states (8 atoms, 363 k-points, 2,000-point k-mesh for the density of states): 15 s on 16 vCPUs (AMD EPYC)."]}}